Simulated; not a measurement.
{"formula": "YBiO2F2", "space_group": "P-4m2", "property": "band gap", "method": {"name": "HSE06, without phonons or spin–orbit coupling, but for the values that name the coupling", "program": "dft", "known_error": "In our tests on 56 compounds of Tl, Pb or Bi, HSE06 without spin–orbit coupling missed the measured gap by 0.5 eV on average, and was usually too wide."}, "notes": ["The change that spin–orbit coupling makes to the gap is from HSE06 made self-consistent with it.", "In our tests on 16 gaps under 4 eV, HSE06 with the coupling was 0.2 eV narrower than measured on average, and it can be 1 eV narrower in an ionic crystal."], "structure": {"cell": {"a": 3.885, "c": 5.583}, "sites": [["Y", "1a", 0, 0, 0], ["Bi", "1c", 0.5, 0.5, 0.5], ["O", "2g", 0, 0.5, 0.2565], ["F", "2g", 0, 0.5, 0.7847]], "relaxed_in": "r²SCAN", "starting_structure": "a calculated one from the Materials Project"}, "values": {"band_gap_eV": 3.23, "gap_type": "indirect", "valence_top_at": "A", "conduction_bottom_at": "Z", "least_direct_gap_eV": 4.4, "least_direct_gap_at": "Z", "band_gap_with_spin_orbit_eV": 2.7, "least_direct_gap_with_spin_orbit_eV": 3.84}, "ground_state": {"method": "r²SCAN", "program": "dft", "energy_above_hull_meV_per_atom": 100, "band_gap_eV": 2.59, "band_gap_with_spin_orbit_eV": 2.09, "magnetic_order": "none"}, "run_times": {"this_property": ["HSE06 single point with band energies, 2 runs (6 atoms): 9 s (75 k-points, bands at 3 k-points) and 10 s (108 k-points, bands at 2 k-points) on 16 vCPUs (AMD EPYC).", "HSE06+SOC single point with band energies (6 atoms, 75 k-points, bands at 3 k-points): 34 s on 16 vCPUs (AMD EPYC).", "Together these used 14 vCPU-minutes."]}}